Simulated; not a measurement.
{"formula": "ZnHf6N3", "space_group": "P2_1/m", "property": "plasma frequency and Fermi velocity", "method": {"name": "r²SCAN", "program": "The DFT code and BoltzTraP2 26.3.1", "known_error": "In our tests on 28 metals, its plasma frequencies missed the measured ones by 13% in the median and were mostly too high, most of all in the magnets Fe and FeSn, at 1.7 and 2.6 times the measured."}, "notes": ["BoltzTraP2 interpolated the bands from 1342 irreducible k-points. The sums over the Fermi surface are at 300 K, without spin–orbit coupling. The plasma frequency is Drude's, unscreened. All electrons are taken to have one mean free path λ, which isn't calculated. Correlations that make electrons heavier are left out."], "structure": {"cell": {"a": 9.966, "b": 3.19, "c": 10.099, "beta": 108.32}, "sites": [["Zn", "2e", 0.1117, 0.25, 0.365], ["Hf", "2e", 0.0438, 0.25, 0.8737], ["Hf", "2e", 0.2592, 0.25, 0.169], ["Hf", "2e", 0.4487, 0.25, 0.7355], ["Hf", "2e", 0.6406, 0.25, 0.5472], ["Hf", "2e", 0.6536, 0.25, 0.0507], ["Hf", "2e", 0.8432, 0.25, 0.3615], ["N", "2e", 0.2358, 0.25, 0.7861], ["N", "2e", 0.4507, 0.25, 0.3584], ["N", "2e", 0.858, 0.25, 0.9767]], "relaxed_in": "r²SCAN", "starting_structure": "a calculated one from the Alexandria database"}, "values": {"plasma_frequency_eV": 2.36, "rms_fermi_velocity_1e5_m_per_s": 2.65, "resistivity_times_mean_free_path_1e-16_ohm_m2": 25.6, "lowest_plasma_frequency_eV": 1.76, "highest_plasma_frequency_eV": 3.04, "resistivity_times_mean_free_path_along_best_axis_1e-16_ohm_m2": 16.1, "resistivity_times_mean_free_path_along_worst_axis_1e-16_ohm_m2": 41.0}, "ground_state": {"method": "r²SCAN", "program": "dft", "energy_above_hull_meV_per_atom": 93, "magnetic_order": "none"}, "notes_on_the_results": {"notes": ["The plasma frequency is 3.04 eV along b, 2.09 at 8° from a and 1.76 at 8° from the normal to the ab plane, with a root mean square of 2.36. On their own k-mesh, these sums have 0.46 states per eV and atom at the Fermi level.", "The resistivity times λ is 16.1 × 10⁻¹⁶ Ω m² along b, 32.6 at 14° from a and 41.0 at 14° from the normal to the ab plane, with a harmonic mean of 25.6."]}, "run_times": {"this_property": ["r²SCAN single point with band energies, 7 runs (20 atoms, 144 k-points): from 28 s (bands at 72 k-points) to 2.2 min (bands at 1,342 k-points) on 16 vCPUs, summing to 9.7 min.", "BoltzTraP2, band interpolation and Boltzmann transport, 4 runs (20 atoms, 10 bands): from 2 s (72 irreducible k-points) to 11 s (1,342 irreducible k-points) on 4 vCPUs (AMD EPYC), summing to 18 s.", "Together these used 2.6 vCPU-hours."]}}